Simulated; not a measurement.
{"formula": "LaC6N9", "space_group": "Cmcm", "property": "relaxed structure and formation energy", "method": {"name": "r²SCAN", "program": "dft", "known_error": "On compounds other than oxides and halides in our tests, it missed measured formation enthalpies by 0.06 eV per atom and volumes by 1.6% on average. Its competing phases and elements may have used one too. Put on one zero, their energies agreed within 0.13 meV per atom in nine of ten, but about one magnetic run in fifty ended in another state."}, "notes": ["A learned potential took the relaxation's first steps, and DFT finished it. No distortion of lower symmetry was looked for, except any that an order of spins or orbitals brings, so the crystal may be unstable against one.", "The hull is built from a list of measured and predicted phases of these elements, in the same method. Most of those were relaxed by a learned potential and then loosely by DFT, which in a few left the potential's cell as it was.", "A label such as C1 counts that element's sites, in the structure's order.", "The formation energy is relative to double hcp La, graphite and N₂ molecules.", "Our list of phases has no other structure of this formula, so none was compared.", "The gap in r²SCAN is typically 20 to 30% too narrow, by our tests."], "structure": {"cell": {"a": 7.965, "b": 11.714, "c": 10.372}, "sites": [["La", "4c", 0, 0.2131, 0.25], ["C", "8g", 0.1408, 0.9137, 0.25], ["C", "16h", 0.1418, 0.3556, 0.5497], ["N", "4c", 0, 0.9696, 0.25], ["N", "8f", 0, 0.3412, 0.0098], ["N", "8g", 0.2284, 0.3692, 0.25], ["N", "16h", 0.225, 0.1349, 0.0949]], "relaxed_in": "r²SCAN", "before_relaxation": {"source": "a calculated one from the Materials Project", "space_group": "Cmcm", "cell": {"a": 7.974, "b": 11.693, "c": 10.352}, "sites": [["La", "4c", 0, 0.2154, 0.25], ["C", "8g", 0.1412, 0.9156, 0.25], ["C", "16h", 0.1419, 0.3549, 0.5509], ["N", "4c", 0, 0.9709, 0.25], ["N", "8f", 0, 0.3409, 0.0085], ["N", "8g", 0.227, 0.3719, 0.25], ["N", "16h", 0.2243, 0.136, 0.0961]]}}, "values": {"formation_energy_eV_per_atom": -0.045, "energy_above_hull_meV_per_atom": 279, "cohesive_energy_eV_per_atom": 5.84, "band_gap_eV": 4.11, "gap_is_direct": false, "least_direct_gap_eV": 4.14, "density_g_per_cm3": 2.31, "volume_Å3_per_atom": 15.12, "magnetic_order": "none", "dimensions_of_bonding": 3, "is_polar": false, "nearest_neighbours_Å": {"C–N": 1.17, "La–N": 2.58}, "neighbours": {"La": "9 N (6 at 2.58, 1 at 2.85 and 2 at 2.91 Å)", "C1 and C2": "2 N at 1.17 to 1.30 Å (175 to 176° apart)", "N1 and N2": "2 C at 1.30 Å (119 to 121° apart) and 1 La at 2.85 to 2.91 Å", "N3 and N4": "1 C at 1.17 Å and 1 La at 2.58 Å"}, "lowest_mixture_of_other_formulas": [{"formula": "N2", "space_group": "Pa-3", "share_of_atoms": 0.375, "formation_energy_eV_per_atom": -0.016, "structure_is_from": "the Materials Project"}, {"formula": "La2(CN2)3", "space_group": "C2/m", "share_of_atoms": 0.344, "formation_energy_eV_per_atom": -0.923, "structure_is_by_analogy": true}, {"formula": "C", "share_of_atoms": 0.281}], "energy_above_that_mixture_meV_per_atom": 279}, "notes_on_the_results": {"notes": ["The relaxed crystal is itself among the listed phases, one from the Materials Project, and the Materials Project or the COD lists a sample in its space group.", "No moments survive from a start with parallel spins.", "The band gap is indirect, from Γ to a point near k = (0.25, 0, 0). At their nearest, the two edges' k-points lie 0.20 Å⁻¹ apart. The least direct gap lies at a point near k = (0.2, 0, 0). Here k is in the reciprocal axes of the conventional cell."]}, "run_times": {"relaxation_and_ground_state": ["The learned potential PET-MAD, first guess at the structure, which DFT may not use (32 atoms): 15 s on 4 vCPUs (AMD EPYC).", "r²SCAN single point (32 atoms, 24 k-points, spin-polarised): 21 s on 4 vCPUs (AMD EPYC).", "r²SCAN single point (32 atoms, 96 k-points): 11 s on 16 vCPUs (AMD EPYC).", "r²SCAN relaxation (32 atoms, 24 k-points, 6 steps): 17 s on 16 vCPUs (AMD EPYC).", "r²SCAN single point with band energies, 2 runs (32 atoms, 24 k-points): 7 s (bands at 45 k-points) and 7 s (bands at 17 k-points) on 16 vCPUs (AMD EPYC).", "Together these used 14 vCPU-minutes."]}}